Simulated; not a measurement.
{"material": "amorphous SiO₂/largely crystalline HfO₂ with an oxide layer of 50% La and 50% Y", "family": "dipole layers between amorphous silica and largely crystalline hafnia", "design": {"dopant": "Y", "codopant": "La", "share": 50}, "added_cations_1e14_per_cm2": {"La": 3.63, "Y": 3.63}, "method": "Learned potentials made this structure. NEP89 quenched the two films, and PET-MAD relaxed them, and then, with every mass set to 25 u, melted the middle of the stack at 5000 K, held it at 3200 K for 4.5 ps, cooled it to 1400 K in 9 ps and then to 100 K, and relaxed it. r²SCAN at 500 eV (PAW, Γ point, dipole correction) then relaxed it for up to 12 steps, towards 0.12 eV/Å. Atoms tagged 0 stayed where the potentials put them, and those tagged 2 moved as one body. The undoped stacks' and crystalline oxides' values were calculated beforehand in the DFT code, with the same PAW files. A threshold shift is the vacuum step of a blank, which is the same stack with a layer of HfO₂, less this stack's.", "check_against_measurements": "This method missed its check: for six elements, differences between mean shifts were 0.32 V off, where 0.25 was allowed and predicting no change gives 0.44. That supports a large change's direction, and not its size. The other quantities are unchecked. Measured with Y alone, in other stacks: −0.14 V for 0.1 nm of its oxide, and −0.22 V for 0.7 nm (Zheng et al., IEEE Transactions on Electron Devices, 2022).", "limits": "There is no silicon channel, gate metal or fixed charge, and the layer was put at the interface by hand. The potentials have no explicit long-range electrostatics. PET-MAD's energies favour large dipoles more than r²SCAN's do, so it probably exaggerates differences between layers. The slab's free faces can set its gap. The melt's height is fixed by an assumed volume for each oxide, which the added thickness mostly repeats.", "note": "This is one small glass. Its step scatters from glass to glass by 0.6 to 1.2 V, depending on the layer, so only the mean of many is a prediction. A state's shares are as the DFT code divides it among the atoms, and another division would give other shares.", "zero_of_the_shifts": "The blank only adds HfO₂ to HfO₂, which should shift nothing, yet its vacuum step lies 0.26 ± 0.05 V from that of the stack with no layer, for an unknown cause. So the zero of these shifts is unsure by about that much, and those from the blank were mostly more negative than the measured ones.", "threshold_shift_of_all_cells_V": {"mean": -0.47, "standard_error": 0.073, "cells": 127, "mean_from_the_stack_with_no_layer": -0.209}, "r2SCAN": {"vacuum_step_hafnia_less_silica_eV": 0.297, "slab_gap_eV": 3.567, "highest_filled_state_shares": {"O": 0.96, "Si": 0.0, "Hf": 0.04, "La": 0.0, "Y": 0.0}, "lowest_empty_state_shares": {"O": 0.41, "Si": 0.01, "Hf": 0.16, "La": 0.25, "Y": 0.16}, "threshold_shift_V": -1.719, "largest_force_left_eV_per_angstrom": 0.114, "dopants": {"La": {"effective_coordination_number": 4.78, "oxygen_bond_angstrom": 2.401, "share_of_its_oxygens_on_Si": 0.38, "share_of_its_oxygens_on_Hf": 0.71}, "Y": {"effective_coordination_number": 5.6, "oxygen_bond_angstrom": 2.285, "share_of_its_oxygens_on_Si": 0.42, "share_of_its_oxygens_on_Hf": 0.74}}, "Si_O_Si_bridges": 40, "oxygens_on_one_Si": 16, "O_O_bonds": 0}, "structure_from_the_learned_potentials": {"cell_angstrom": [10.5, 10.5, 29.0], "elements": "O O Si O O O O O O Si Si O Si Si Si O O O Si O O O Si O O O Si Si O O Si O O O Si O Si O O Si O O O O O Si O Si O Si Si O O Si Si Si O O O O O Si O O O O Si Si O O O O Hf Hf O Hf O O Hf O Hf O O Hf Hf O Hf O Hf O O O O O O Hf O O O O O Hf O Hf O O Hf Hf O O Hf O O O O O O O O O Hf O O O O Hf O O Hf Hf Hf O O Hf O Hf Hf O O O O O Hf O O O La O O Y O O O La Y O La O Y O La O O Y", "tags": "10000100011111010100010000011110100100011101110110011100100100010010101011121212111122212122221111112211112121212221212212112212111122222222112211111111111111111111", "positions_angstrom": [[5.209, 4.027, 9.968], [2.27, 1.735, 8.205], [4.449, 5.534, 6.008], [8.019, 7.15, 5.015], [8.524, 3.012, 6.24], [9.862, 6.523, 10.019], [5.318, 6.712, 5.267], [0.569, 9.319, 8.455], [6.514, 10.289, 7.505], [2.88, 0.795, 9.396], [2.103, 7.292, 12.219], [5.919, 8.646, 9.626], [0.35, 0.822, 11.306], [4.693, 8.544, 12.927], [6.81, 8.898, 8.323], [6.018, 2.134, 11.762], [5.598, 1.404, 5.642], [8.316, 9.144, 8.965], [6.651, 0.181, 5.907], [6.735, 7.722, 7.213], [9.37, 0.597, 7.659], [3.137, 8.515, 12.44], [8.494, 4.187, 7.352], [1.124, 5.967, 8.131], [9.398, 8.479, 6.706], [2.342, 7.92, 6.984], [1.857, 1.486, 6.617], [9.933, 3.546, 9.973], [4.194, 1.479, 10.036], [3.764, 8.486, 19.602], [8.672, 5.942, 11.01], [7.057, 4.287, 8.052], [6.773, 2.638, 15.31], [2.818, 5.676, 5.914], [5.484, 4.293, 8.397], [0.352, 1.325, 12.819], [4.62, 2.615, 6.14], [8.17, 0.663, 5.47], [8.886, 5.684, 6.936], [6.518, 7.78, 10.914], [5.138, 8.083, 14.421], [0.813, 7.791, 13.087], [1.88, 10.378, 6.386], [2.606, 6.15, 13.281], [9.971, 1.994, 10.468], [0.851, 5.945, 9.735], [4.791, 5.529, 7.603], [0.688, 1.632, 14.372], [7.503, 8.8, 11.669], [1.972, 9.331, 7.619], [1.638, 6.504, 6.664], [8.764, 4.304, 10.82], [5.14, 10.079, 12.658], [5.29, 2.961, 15.846], [9.27, 1.555, 6.336], [6.573, 7.714, 5.593], [1.883, 6.782, 10.691], [0.367, 1.914, 6.058], [4.869, 4.063, 5.408], [3.649, 3.311, 11.967], [4.868, 2.918, 7.742], [9.285, 6.987, 6.054], [3.149, 9.836, 8.611], [7.262, 6.462, 10.342], [9.59, 3.572, 8.38], [6.321, 9.27, 5.12], [4.73, 2.77, 10.939], [9.541, 9.507, 7.962], [1.778, 0.635, 10.585], [3.066, 2.214, 5.82], [0.827, 4.365, 10.188], [0.346, 6.641, 5.662], [5.196, 10.03, 19.538], [7.387, 5.345, 16.984], [10.388, 7.877, 15.598], [3.159, 0.745, 22.448], [5.772, 0.101, 15.404], [8.409, 9.837, 21.969], [4.834, 6.724, 19.351], [6.658, 7.432, 23.982], [5.832, 8.686, 16.192], [1.213, 3.197, 14.333], [10.013, 6.166, 20.331], [8.435, 0.048, 19.541], [10.158, 5.993, 22.459], [3.155, 4.619, 23.933], [8.412, 3.328, 23.555], [1.295, 4.513, 18.474], [4.91, 8.58, 23.553], [6.382, 8.303, 19.779], [1.41, 7.109, 22.167], [4.907, 1.863, 22.162], [4.909, 7.111, 22.164], [3.157, 9.869, 23.916], [1.916, 5.331, 15.788], [9.526, 8.456, 17.334], [9.412, 10.444, 17.627], [1.951, 10.486, 17.892], [5.862, 6.908, 17.32], [3.101, 6.53, 17.982], [10.157, 7.431, 23.982], [3.159, 5.992, 22.459], [8.502, 6.715, 17.97], [2.64, 8.633, 17.905], [4.613, 4.668, 18.768], [10.04, 1.009, 20.229], [6.658, 5.995, 22.456], [5.899, 1.117, 13.644], [10.163, 2.178, 23.976], [4.519, 9.622, 17.514], [8.409, 8.583, 23.554], [4.336, 2.263, 14.651], [8.414, 4.587, 21.976], [1.413, 1.863, 22.157], [1.404, 9.834, 21.969], [4.709, 4.506, 15.771], [6.661, 9.875, 23.925], [5.324, 7.421, 11.91], [4.914, 9.836, 21.97], [10.164, 4.621, 23.933], [1.629, 7.167, 14.989], [3.159, 2.175, 23.982], [6.57, 5.804, 20.266], [0.811, 7.739, 18.295], [4.904, 4.585, 21.976], [4.908, 3.328, 23.557], [9.105, 8.717, 19.455], [6.659, 4.622, 23.927], [3.213, 4.508, 17.35], [8.18, 7.048, 19.94], [1.368, 6.151, 19.515], [3.629, 0.869, 20.1], [8.407, 7.112, 22.165], [10.161, 0.744, 22.449], [6.659, 2.181, 23.978], [1.409, 8.578, 23.553], [6.659, 0.746, 22.45], [3.161, 7.429, 23.985], [10.158, 9.873, 23.924], [8.41, 1.862, 22.162], [3.144, 6.058, 20.419], [2.779, 8.412, 15.895], [1.412, 3.327, 23.555], [1.409, 4.583, 21.974], [9.854, 10.065, 11.305], [7.422, 3.875, 18.185], [1.591, 1.683, 19.357], [6.888, 0.077, 18.102], [6.658, 0.838, 20.381], [0.198, 3.843, 16.217], [8.79, 6.473, 12.501], [2.216, 2.723, 17.057], [1.786, 0.592, 14.848], [9.104, 8.531, 13.401], [3.306, 0.825, 16.299], [7.876, 8.847, 15.951], [7.735, 0.479, 11.005], [8.906, 4.969, 15.894], [3.103, 4.084, 13.845], [7.767, 0.519, 13.412], [5.989, 3.306, 19.857], [9.913, 1.791, 15.408], [4.827, 2.386, 17.272], [7.927, 0.764, 16.148]]}, "structure_after_r2SCAN": {"cell_angstrom": [10.5, 10.5, 29.0], "elements": "O O Si O O O O O O Si Si O Si Si Si O O O Si O O O Si O O O Si Si O O Si O O O Si O Si O O Si O O O O O Si O Si O Si Si O O Si Si Si O O O O O Si O O O O Si Si O O O O Hf Hf O Hf O O Hf O Hf O O Hf Hf O Hf O Hf O O O O O O Hf O O O O O Hf O Hf O O Hf Hf O O Hf O O O O O O O O O Hf O O O O Hf O O Hf Hf Hf O O Hf O Hf Hf O O O O O Hf O O O La O O Y O O O La Y O La O Y O La O O Y", "tags": "10000100011111010100010000011110100100011101110110011100100100010010101011121212111122212122221111112211112121212221212212112212111122222222112211111111111111111111", "positions_angstrom": [[5.188, 4.054, 9.955], [2.27, 1.735, 8.205], [4.449, 5.534, 6.008], [8.019, 7.15, 5.015], [8.524, 3.012, 6.24], [9.866, 6.492, 10.028], [5.318, 6.712, 5.267], [0.569, 9.319, 8.455], [6.514, 10.289, 7.505], [2.888, 0.791, 9.392], [2.186, 7.372, 12.095], [5.916, 8.604, 9.612], [0.35, 0.828, 11.258], [4.746, 8.608, 12.915], [6.81, 8.898, 8.323], [6.035, 2.178, 11.691], [5.598, 1.404, 5.642], [8.315, 9.137, 8.954], [6.651, 0.181, 5.907], [6.735, 7.722, 7.213], [9.37, 0.597, 7.659], [3.206, 8.605, 12.332], [8.494, 4.187, 7.352], [1.124, 5.967, 8.131], [9.398, 8.479, 6.706], [2.342, 7.92, 6.984], [1.857, 1.486, 6.617], [9.957, 3.53, 9.96], [4.218, 1.476, 9.983], [3.578, 8.501, 19.467], [8.672, 5.888, 11.007], [7.057, 4.287, 8.052], [6.818, 2.616, 15.2], [2.818, 5.676, 5.914], [5.484, 4.293, 8.397], [0.273, 1.446, 12.719], [4.62, 2.615, 6.14], [8.17, 0.663, 5.47], [8.886, 5.684, 6.936], [6.531, 7.748, 10.903], [5.122, 8.202, 14.427], [0.872, 7.852, 12.936], [1.88, 10.378, 6.386], [2.699, 6.218, 13.123], [9.997, 1.96, 10.358], [0.861, 5.943, 9.73], [4.791, 5.529, 7.603], [0.703, 1.786, 14.239], [7.549, 8.762, 11.615], [1.972, 9.331, 7.619], [1.638, 6.504, 6.664], [8.777, 4.256, 10.809], [5.236, 10.121, 12.546], [5.386, 2.986, 15.85], [9.27, 1.555, 6.336], [6.573, 7.714, 5.593], [1.932, 6.829, 10.581], [0.367, 1.914, 6.058], [4.869, 4.063, 5.408], [3.616, 3.266, 11.904], [4.868, 2.918, 7.742], [9.285, 6.987, 6.054], [3.149, 9.836, 8.611], [7.264, 6.418, 10.341], [9.59, 3.572, 8.38], [6.321, 9.27, 5.12], [4.727, 2.768, 10.891], [9.541, 9.507, 7.962], [1.801, 0.632, 10.586], [3.066, 2.214, 5.82], [0.848, 4.36, 10.181], [0.346, 6.641, 5.662], [4.995, 10.008, 19.433], [7.143, 5.397, 16.696], [10.374, 7.783, 15.458], [2.995, 0.747, 22.191], [5.659, 0.187, 15.293], [8.245, 9.839, 21.713], [4.692, 6.759, 19.214], [6.494, 7.434, 23.726], [5.884, 8.87, 16.261], [1.157, 3.363, 14.154], [9.843, 6.147, 20.075], [8.29, -0.003, 19.304], [9.995, 5.995, 22.203], [2.991, 4.621, 23.676], [8.248, 3.33, 23.299], [1.109, 4.655, 18.144], [4.746, 8.582, 23.297], [6.225, 8.315, 19.691], [1.246, 7.111, 21.91], [4.744, 1.866, 21.906], [4.745, 7.113, 21.908], [2.993, 9.871, 23.659], [1.979, 5.402, 15.555], [9.419, 8.465, 17.148], [9.332, 10.472, 17.436], [1.802, 10.574, 17.69], [5.716, 7.03, 17.244], [2.964, 6.626, 17.789], [9.993, 7.433, 23.725], [2.995, 5.994, 22.203], [8.313, 6.795, 17.699], [2.504, 8.724, 17.741], [4.458, 4.698, 18.63], [9.861, 1.01, 19.992], [6.494, 5.997, 22.2], [5.839, 1.204, 13.6], [9.999, 2.18, 23.719], [4.358, 9.71, 17.42], [8.245, 8.585, 23.298], [4.366, 2.441, 14.616], [8.25, 4.589, 21.72], [1.249, 1.865, 21.901], [1.24, 9.836, 21.712], [5.003, 4.592, 15.861], [6.497, 9.877, 23.669], [5.367, 7.424, 11.939], [4.75, 9.838, 21.713], [10.0, 4.623, 23.677], [1.662, 7.255, 14.818], [2.995, 2.177, 23.726], [6.429, 5.806, 20.043], [0.684, 7.827, 18.129], [4.741, 4.587, 21.72], [4.744, 3.33, 23.301], [9.001, 8.698, 19.262], [6.496, 4.624, 23.671], [3.124, 4.646, 17.187], [8.025, 7.036, 19.686], [1.198, 6.225, 19.307], [3.418, 0.863, 19.932], [8.244, 7.114, 21.908], [9.997, 0.746, 22.193], [6.495, 2.183, 23.722], [1.245, 8.58, 23.297], [6.495, 0.748, 22.194], [2.998, 7.431, 23.729], [9.994, 9.875, 23.668], [8.246, 1.865, 21.906], [2.968, 6.042, 20.182], [2.655, 8.587, 15.734], [1.248, 3.329, 23.299], [1.245, 4.585, 21.718], [9.868, 10.065, 11.287], [7.28, 3.982, 17.941], [1.405, 1.732, 19.156], [6.815, -0.328, 17.78], [6.508, 0.86, 20.059], [0.089, 4.045, 16.026], [8.8, 6.383, 12.502], [2.258, 2.839, 16.891], [1.854, 0.781, 14.649], [9.101, 8.442, 13.376], [3.297, 0.908, 16.204], [7.917, 8.913, 15.643], [7.736, 0.476, 11.06], [8.741, 5.045, 15.676], [3.094, 4.147, 13.732], [7.745, 0.595, 13.418], [5.881, 3.333, 19.658], [9.95, 1.92, 15.302], [4.945, 2.296, 17.224], [8.023, 0.793, 15.834]]}, "run_times": ["melt and quench of 2 cells with the learned potential PET-MAD, 64 runs (164 atoms): 2,555 to 6,030 s each on 4 vCPUs (AMD EPYC, Intel Xeon).", "r²SCAN relaxation, 128 runs (164 atoms): 91 to 1,056 s each on 16 vCPUs (AMD EPYC, Intel Xeon).", "HSE06 single point, 4 runs (164 atoms): 394 to 1,043 s each on 16 vCPUs (AMD EPYC, Intel Xeon)."]}